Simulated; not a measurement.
{"formula": "LaRh4As3", "space_group": "P4/mmm", "property": "Bader charges", "method": {"name": "r²SCAN, with Bader's analysis of the density", "program": "our DFT code", "known_error": "In our tests on over 100 crystals, our DFT code's and VASP's mean charges of an element differed by 0.01 e in the median, and by about 0.3 e at most, in perchlorates, where our DFT code's match a calculation with all the electrons."}, "notes": ["Sites are numbered by element in the order of the structure's list, and are given only where an element's atoms differ by 0.05 e or more.", "A Bader charge is not an oxidation state: in a salt it's usually smaller, and in an alloy it also counts how the atoms share the space.", "Our own script averages the atoms' charges, and gives any maximum of the density on a bond between two like atoms of a non-metal or metalloid to those atoms.", "Electrons between the atoms, as in an electride, count as an atom's unless the density has a maximum there."], "structure": {"cell": {"a": 4.048, "c": 8.705}, "sites": [["La", "1a", 0, 0, 0], ["Rh", "4i", 0, 0.5, 0.3345], ["As", "1b", 0, 0, 0.5], ["As", "2h", 0.5, 0.5, 0.1803]], "relaxed_in": "r²SCAN", "starting_structure": "a calculated one from the Alexandria database"}, "values": {"mean_charges_e": {"La": 1.56, "Rh": -0.22, "As": -0.23}, "charges_of_unlike_sites_e": {"As1": 0.18, "As2": -0.43}, "mean_basin_volumes_Å3": {"La": 22.3, "Rh": 17.0, "As": 17.5}}, "ground_state": {"method": "r²SCAN", "program": "our DFT code", "energy_above_hull_meV_per_atom": 49, "magnetic_order": "none"}, "run_times": {"this_property": ["Our DFT code, r²SCAN single point with Bader charges (8 atoms, 576 k-points): 32 s on 4 vCPUs (AMD EPYC)."]}}